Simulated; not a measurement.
{"material": "ScNi₂ on H-terminated diamond(110)", "family": "contacts to diamond", "design": {"semiconductor": "diamond", "face": "(110)", "contact": "ScNi2", "termination": "H"}, "name": "ScNi₂ on H-terminated diamond(110)", "semiconductor": "diamond", "semiconductor_face": "(110)", "contact": "ScNi2", "contact_structure": "relaxed from COD 1522484", "contact_space_group": "Fd-3m", "spin": "none, so any magnetic order is left out", "terminating_element": "H", "segregated_element": null, "method": "Periodic cells of alternating semiconductor and contact, each with two interfaces and its own orientation of the contact, which takes the strain. The learned potential PET-MAD chose each cell's endings and arrangement. Our DFT code then relaxed all but the semiconductor's middle in r²SCAN (PAW, 480 eV). A barrier joins r²SCAN's Fermi level to the bulk's HSE06 band edges through the electrostatic potential in that middle, with spin–orbit coupling in the valence edge. It and the interface energy are means of the cell's two interfaces. The interface energy is against the bulk semiconductor and the strained contact, whose strain energy is the learned potential's, at the chemical potentials given, which are in the middle of any range that is left free, and against the pure element for any added atoms. That with no reservoir has each cell at the potentials that favour it least, of those that the two crystals allow. A relaxation has settled once its forces are under 0.12 eV/Å and the next step promises under 0.03 eV, or once they are under 0.35 eV/Å and two steps have gained under 0.03 eV.", "check_against_measurements": {"summary": "This method failed its comparison with measurements on such contacts. Against published hole barriers of 38 contacts on bare or terminated diamond, it was 0.62 eV off (root mean square), and 0.31 eV too high on average. The difference between two contacts or terminations was 0.66 eV off, which ties with the 0.67 eV of predicting none. Compounds and interface energies are unchecked. That comparison came before terminated faces were made to keep their order, and a rerun of most of those cases was no better. The calculated gap is 5.30 eV, against a measured 5.47 (as quoted by Baumann and Nemanich, Journal of Applied Physics 83, 2072, 1998). So these values are this method's, and aren't known to be a real contact's.", "properties": {}}, "notes": ["with one cell, the barrier is that of the arrangement found, and another search could give a different one", "every interface is clean and at 0 K; the search lets the outer 3 to 4 Å of each crystal mix, which for a reactive metal can take up most or all of the contact, as that may be only 11 Å thick", "the search is short and can miss the lowest arrangement, and the barriers have no image lowering or band bending", "the k-mesh is shifted to leave out the zone's centre, so states at a band's very edge aren't sampled; a negative barrier means that the Fermi level lies in the band, and its size is rough", "VASP supplied the band edges' small steps from the k-mesh to the true extrema, and the spin–orbit shift", "each face has one terminating atom for each of its outer atoms, and the search favoured arrangements that keep that layer on it under the contact"], "electron_barrier_eV": 4.33, "hole_barrier_eV": 0.97, "hse06_band_gap_eV": 5.3, "interface_energy_J_per_m2": 0.8, "interface_energy_with_no_reservoir_J_per_m2": 0.97, "values_are": "means over the cells", "cells_without_a_result": 0, "barrier_standard_error_eV": 0.14, "barrier_standard_error_is": "from the 0.14 eV by which such a contact's cells usually scatter", "chemical_potentials_against_the_elements_eV": {"C": 0.0, "Sc": -0.75, "Ni": -0.38}, "cells": [{"contact_face": "(110)", "contact_strains_percent": [4.0, 4.0], "area_angstrom2": 35.9, "formula": "C120H16Ni22Sc12", "electron_barrier_eV": 4.33, "hole_barrier_eV": 0.97, "interface_energy_J_per_m2": 0.8, "k_mesh": [6, 4, 1], "largest_force_eV_per_angstrom": 0.323, "relaxation_settled": true, "thickest_mixed_layer_angstrom": 0.0, "contact_atoms": 34, "contact_atoms_over_3.6_angstrom_from_the_semiconductors": 32, "structure_from_the_learned_potential": {"lattice_angstrom": [[5.035, 0.0, 0.0], [0.0, 7.121, 0.0], [-1.301, -0.897, 35.724]], "species": ["Sc", "Sc", "Ni", "Ni", "Ni", "Ni", "Ni", "Ni", "Sc", "Sc", "H", "H", "H", "H", "H", "H", "H", "H", "C", "C", "C", "C", "C", "C", "C", "C", "C", "C", "C", "C", "C", "C", "C", "C", "C", "C", "C", "C", "C", "C", "C", "C", "C", "C", "C", "C", "C", "C", "C", "C", "C", "C", "C", "C", "C", "C", "C", "C", "C", "C", "C", "C", "C", "C", "C", "C", "C", "C", "C", "C", "C", "C", "C", "C", "C", "C", "C", "C", "C", "C", "C", "C", "C", "C", "C", "C", "C", "C", "C", "C", "C", "C", "C", "C", "C", "C", "C", "C", "C", "C", "C", "C", "C", "C", "C", "C", "C", "C", "C", "C", "C", "C", "C", "C", "C", "C", "C", "C", "C", "C", "C", "C", "C", "C", "C", "C", "C", "C", "C", "C", "C", "C", "C", "C", "C", "C", "C", "C", "H", "H", "H", "H", "H", "H", "H", "H", "Sc", "Sc", "Ni", "Ni", "Ni", "Ni", "Ni", "Ni", "Sc", "Sc", "Ni", "Ni", "Ni", "Ni", "Sc", "Sc", "Ni", "Ni", "Ni", "Ni", "Sc", "Sc", "Ni", "Ni"], "cartesian_positions_angstrom": [[3.79, 5.288, -15.089], [1.272, 3.603, -15.087], [0.006, 0.885, -14.956], [2.524, 0.886, -14.956], [3.784, 2.509, -13.64], [1.266, 6.381, -13.638], [0.012, 4.439, -13.004], [2.528, 4.448, -13.005], [1.27, 1.89, -12.738], [3.788, 7.0, -12.743], [1.262, 4.777, -10.34], [2.532, 3.257, -10.334], [3.781, 1.212, -10.338], [3.774, 4.765, -10.337], [0.023, 6.807, -10.329], [5.027, 3.258, -10.337], [2.502, 6.815, -10.327], [1.256, 1.165, -10.319], [2.519, 2.655, -9.414], [1.263, 5.359, -9.411], [3.775, 5.36, -9.415], [5.034, 2.657, -9.416], [3.777, 1.804, -9.407], [2.518, 6.215, -9.402], [1.259, 1.805, -9.412], [0.002, 6.207, -9.404], [2.518, 3.569, -8.184], [2.519, 7.136, -8.18], [5.037, 3.57, -8.183], [3.777, 4.451, -8.181], [0.001, 7.128, -8.183], [1.261, 4.452, -8.18], [1.257, 0.893, -8.182], [3.78, 0.893, -8.182], [1.257, 1.779, -6.917], [-0.001, 2.675, -6.924], [3.778, 5.342, -6.92], [2.516, 2.672, -6.927], [3.776, 1.781, -6.918], [2.518, 6.234, -6.925], [1.262, 5.339, -6.918], [0.003, 6.232, -6.925], [5.037, 3.559, -5.662], [1.258, 0.888, -5.66], [3.775, 0.891, -5.662], [2.519, 3.554, -5.663], [3.776, 4.449, -5.664], [2.518, -0.004, -5.663], [1.262, 4.449, -5.662], [-0.002, -0.003, -5.664], [2.518, 2.668, -4.404], [5.037, 2.672, -4.405], [3.775, 5.339, -4.405], [-0.002, 6.23, -4.406], [3.779, 1.782, -4.404], [2.517, 6.23, -4.405], [1.258, 5.34, -4.405], [1.258, 1.78, -4.404], [0.0, 0.0, -3.147], [3.777, 4.451, -3.147], [0.0, 3.561, -3.147], [3.777, 0.89, -3.147], [2.518, 0.0, -3.147], [1.259, 4.451, -3.147], [2.518, 3.561, -3.147], [1.259, 0.89, -3.147], [1.259, 1.78, -1.888], [0.0, 6.231, -1.888], [1.259, 5.341, -1.888], [0.0, 2.67, -1.888], [3.777, 1.78, -1.888], [2.518, 6.231, -1.888], [3.777, 5.341, -1.888], [2.518, 2.67, -1.888], [2.518, 3.561, -0.629], [1.259, 0.89, -0.629], [2.518, 0.0, -0.629], [1.259, 4.451, -0.629], [0.0, 3.561, -0.629], [3.777, 0.89, -0.629], [0.0, 0.0, -0.629], [3.777, 4.451, -0.629], [3.777, 5.341, 0.629], [2.518, 2.67, 0.629], [3.777, 1.78, 0.629], [2.518, 6.231, 0.629], [1.259, 5.341, 0.629], [0.0, 2.67, 0.629], [1.259, 1.78, 0.629], [0.0, 6.231, 0.629], [0.0, 0.0, 1.888], [3.777, 4.451, 1.888], [0.0, 3.561, 1.888], [3.777, 0.89, 1.888], [2.518, 0.0, 1.888], [1.259, 4.451, 1.888], [2.518, 3.561, 1.888], [1.259, 0.89, 1.888], [1.259, 1.78, 3.147], [0.0, 6.231, 3.147], [1.259, 5.341, 3.147], [0.0, 2.67, 3.147], [3.777, 1.78, 3.147], [2.518, 6.231, 3.147], [3.777, 5.341, 3.147], [2.518, 2.67, 3.147], [2.518, 3.563, 4.402], [3.779, 4.45, 4.406], [5.037, 3.56, 4.402], [1.259, 4.451, 4.405], [1.255, 0.889, 4.406], [3.77, 0.89, 4.407], [5.031, 0.001, 4.406], [2.513, -0.002, 4.407], [2.519, 2.674, 5.659], [1.258, 1.783, 5.661], [1.26, 5.341, 5.661], [3.778, 5.336, 5.666], [5.034, 2.673, 5.661], [5.034, 6.229, 5.66], [3.777, 1.779, 5.666], [2.521, 6.23, 5.664], [1.257, 4.446, 6.919], [1.26, 0.886, 6.918], [5.039, 0.0, 6.918], [2.514, 3.561, 6.922], [3.781, 0.884, 6.923], [3.772, 4.445, 6.926], [5.032, 3.566, 6.92], [2.52, 0.003, 6.922], [3.776, 5.367, 8.146], [1.257, 5.363, 8.143], [2.519, 2.648, 8.146], [5.038, 2.649, 8.147], [5.035, 6.218, 8.152], [3.778, 1.8, 8.154], [1.261, 1.796, 8.151], [2.516, 6.215, 8.154], [5.039, 3.288, 9.055], [3.791, 4.766, 9.07], [1.235, 4.765, 9.07], [2.526, 3.244, 9.073], [2.518, 6.807, 9.078], [3.769, 1.198, 9.074], [1.273, 1.195, 9.072], [5.034, 6.796, 9.083], [5.009, 2.55, 11.49], [2.494, 4.554, 11.495], [3.752, 7.119, 11.751], [1.232, 7.107, 11.753], [5.005, 5.174, 12.389], [2.486, 1.92, 12.393], [3.744, 3.548, 13.706], [1.228, 3.55, 13.706], [5.008, 0.831, 13.837], [2.49, 6.27, 13.838], [5.005, 5.323, 14.86], [2.487, 1.776, 14.864], [3.746, 7.112, 16.084], [1.227, 7.108, 16.085], [5.007, 2.718, 16.084], [2.49, 4.382, 16.082], [2.486, 1.767, 17.238], [5.004, 5.33, 17.238], [1.228, 3.551, 18.386], [3.745, 3.547, 18.386], [2.488, 6.277, 18.389], [5.006, 0.821, 18.389], [5.003, 5.335, 19.614], [2.486, 1.763, 19.614]]}, "structure_relaxed_in_r2scan": {"lattice_angstrom": [[5.035, 0.0, 0.0], [0.0, 7.121, 0.0], [-1.303, -0.87, 35.82]], "species": ["Sc", "Sc", "Ni", "Ni", "Ni", "Ni", "Ni", "Ni", "Sc", "Sc", "H", "H", "H", "H", "H", "H", "H", "H", "C", "C", "C", "C", "C", "C", "C", "C", "C", "C", "C", "C", "C", "C", "C", "C", "C", "C", "C", "C", "C", "C", "C", "C", "C", "C", "C", "C", "C", "C", "C", "C", "C", "C", "C", "C", "C", "C", "C", "C", "C", "C", "C", "C", "C", "C", "C", "C", "C", "C", "C", "C", "C", "C", "C", "C", "C", "C", "C", "C", "C", "C", "C", "C", "C", "C", "C", "C", "C", "C", "C", "C", "C", "C", "C", "C", "C", "C", "C", "C", "C", "C", "C", "C", "C", "C", "C", "C", "C", "C", "C", "C", "C", "C", "C", "C", "C", "C", "C", "C", "C", "C", "C", "C", "C", "C", "C", "C", "C", "C", "C", "C", "C", "C", "C", "C", "C", "C", "C", "C", "H", "H", "H", "H", "H", "H", "H", "H", "Sc", "Sc", "Ni", "Ni", "Ni", "Ni", "Ni", "Ni", "Sc", "Sc", "Ni", "Ni", "Ni", "Ni", "Sc", "Sc", "Ni", "Ni", "Ni", "Ni", "Sc", "Sc", "Ni", "Ni"], "cartesian_positions_angstrom": [[3.791, 5.245, -15.163], [1.273, 3.602, -15.162], [0.014, 0.863, -15.048], [2.532, 0.864, -15.048], [3.791, 2.514, -13.747], [1.273, 6.334, -13.746], [0.015, 4.422, -13.04], [2.531, 4.422, -13.04], [1.273, 1.861, -12.867], [3.79, 6.986, -12.871], [1.255, 4.779, -10.339], [2.532, 3.251, -10.322], [3.776, 1.212, -10.338], [3.78, 4.772, -10.337], [0.018, 6.804, -10.339], [5.024, 3.247, -10.323], [2.498, 6.803, -10.337], [1.263, 1.168, -10.318], [2.52, 2.651, -9.405], [1.256, 5.36, -9.412], [3.776, 5.361, -9.414], [5.034, 2.649, -9.405], [3.776, 1.798, -9.408], [2.514, 6.21, -9.412], [1.26, 1.8, -9.411], [-0.001, 6.213, -9.412], [2.518, 3.567, -8.178], [2.515, 7.121, -8.185], [5.034, 3.564, -8.178], [3.778, 4.453, -8.181], [0.0, 7.124, -8.184], [1.257, 4.45, -8.182], [1.259, 0.886, -8.182], [3.775, 0.885, -8.182], [1.256, 1.78, -6.918], [-0.005, 2.668, -6.923], [3.78, 5.345, -6.918], [2.515, 2.67, -6.921], [3.772, 1.777, -6.919], [2.517, 6.231, -6.92], [1.26, 5.339, -6.92], [0.005, 6.233, -6.919], [5.034, 3.56, -5.666], [1.26, 0.888, -5.661], [3.777, 0.889, -5.66], [2.517, 3.561, -5.664], [3.776, 4.451, -5.663], [2.518, -0.0, -5.663], [1.258, 4.449, -5.664], [0.0, 0.001, -5.661], [2.519, 2.67, -4.406], [5.039, 2.67, -4.406], [3.774, 5.341, -4.405], [-0.002, 6.231, -4.404], [3.779, 1.782, -4.404], [2.515, 6.231, -4.405], [1.256, 5.34, -4.408], [1.262, 1.78, -4.405], [0.0, 0.0, -3.147], [3.777, 4.451, -3.147], [0.0, 3.561, -3.147], [3.777, 0.89, -3.147], [2.518, 0.0, -3.147], [1.259, 4.451, -3.147], [2.518, 3.561, -3.147], [1.259, 0.89, -3.147], [1.259, 1.78, -1.888], [0.0, 6.231, -1.888], [1.259, 5.341, -1.888], [0.0, 2.67, -1.888], [3.777, 1.78, -1.888], [2.518, 6.231, -1.888], [3.777, 5.341, -1.888], [2.518, 2.67, -1.888], [2.518, 3.561, -0.629], [1.259, 0.89, -0.629], [2.518, 0.0, -0.629], [1.259, 4.451, -0.629], [0.0, 3.561, -0.629], [3.777, 0.89, -0.629], [0.0, 0.0, -0.629], [3.777, 4.451, -0.629], [3.777, 5.341, 0.629], [2.518, 2.67, 0.629], [3.777, 1.78, 0.629], [2.518, 6.231, 0.629], [1.259, 5.341, 0.629], [0.0, 2.67, 0.629], [1.259, 1.78, 0.629], [0.0, 6.231, 0.629], [0.0, 0.0, 1.888], [3.777, 4.451, 1.888], [0.0, 3.561, 1.888], [3.777, 0.89, 1.888], [2.518, 0.0, 1.888], [1.259, 4.451, 1.888], [2.518, 3.561, 1.888], [1.259, 0.89, 1.888], [1.259, 1.78, 3.147], [0.0, 6.231, 3.147], [1.259, 5.341, 3.147], [0.0, 2.67, 3.147], [3.777, 1.78, 3.147], [2.518, 6.231, 3.147], [3.777, 5.341, 3.147], [2.518, 2.67, 3.147], [2.515, 3.561, 4.405], [3.774, 4.451, 4.405], [5.033, 3.56, 4.405], [1.256, 4.451, 4.406], [1.26, 0.89, 4.405], [3.778, 0.89, 4.404], [5.037, 0.0, 4.404], [2.519, 0.0, 4.404], [2.517, 2.67, 5.661], [1.258, 1.779, 5.662], [1.256, 5.341, 5.663], [3.776, 5.342, 5.662], [5.036, 2.669, 5.662], [5.035, 6.233, 5.663], [3.777, 1.78, 5.662], [2.516, 6.231, 5.662], [1.259, 4.447, 6.925], [1.256, 0.887, 6.922], [5.032, 0.004, 6.924], [2.519, 3.564, 6.923], [3.773, 0.887, 6.922], [3.778, 4.448, 6.924], [5.036, 3.564, 6.924], [2.515, 0.002, 6.923], [3.777, 5.364, 8.148], [1.256, 5.363, 8.149], [2.515, 2.647, 8.144], [5.034, 2.646, 8.15], [5.035, 6.216, 8.154], [3.773, 1.796, 8.153], [1.258, 1.794, 8.155], [2.516, 6.214, 8.155], [5.038, 3.27, 9.064], [3.791, 4.775, 9.075], [1.24, 4.772, 9.076], [2.517, 3.232, 9.075], [2.517, 6.805, 9.078], [3.765, 1.199, 9.073], [1.268, 1.198, 9.075], [5.036, 6.795, 9.083], [5.005, 2.559, 11.565], [2.488, 4.556, 11.572], [3.747, 7.121, 11.742], [1.228, 7.121, 11.743], [5.005, 5.208, 12.444], [2.488, 1.908, 12.444], [3.747, 3.557, 13.745], [1.228, 3.557, 13.745], [5.005, 0.819, 13.859], [2.487, 6.297, 13.862], [5.005, 5.335, 14.889], [2.487, 1.778, 14.889], [3.746, 7.116, 16.115], [1.228, 7.116, 16.115], [5.005, 2.718, 16.097], [2.488, 4.392, 16.096], [2.487, 1.774, 17.257], [5.005, 5.335, 17.257], [1.229, 3.554, 18.4], [3.746, 3.554, 18.4], [2.487, 6.277, 18.418], [5.005, 0.832, 18.418], [5.005, 5.336, 19.626], [2.487, 1.771, 19.626]]}}], "notes_on_the_results": {"notes": ["the search could add or remove atoms at the chemical potentials given, as if from a reservoir, and the interface energy includes what that gained; had the two crystals been their only source, with pure elements left over, the same cells would give 0.97 J/m², or less if those elements reacted in turn"]}, "run_times": ["structure search with the learned potential PET-MAD (170 atoms): 1,665 s on 16 vCPUs (Intel Xeon).", "r²SCAN relaxation in our DFT code (170 atoms): 187 s on 16 vCPUs (AMD EPYC).", "r²SCAN single point in our DFT code (170 atoms): 351 s on 16 vCPUs (AMD EPYC)."]}